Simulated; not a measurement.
{"formula": "ZrCo2RuB", "space_group": "P4/mmm", "property": "electric field gradients and quadrupole couplings", "method": {"name": "r²SCAN", "program": "dft", "known_error": "In our tests on 74 crystals, none a known magnet or with a U, 83 quadrupole couplings lay typically 10% from the measured ones, but small ones can be far off, and in four salts with nearly degenerate d orbitals Fe's Mössbauer splittings were mostly 1.6 to 3 times too large."}, "notes": ["The gradients are for atoms at rest. Vzz is the tensor's principal value of largest size. A coupling is the size of eQVzz/h, for the isotope's tabulated quadrupole moment Q (Stone, IAEA, INDC(NDS)-0833, 2021).", "The gradients are those of the magnetic state, whose order, uneven filling of the orbitals or slight distortion can give a site a gradient or an asymmetry that the structure's symmetry forbids. Where it makes a site's atoms differ, the largest is given. An NQR line leaves out the hyperfine field of that order, which would split it.", "The remaining notes are on the crystal's structure and ground state.", "r²SCAN puts the magnetic metals Cr, Fe and Co too low in energy beside many of their compounds, so one that has been made can seem unstable, most of all where that element is among its competing phases.", "r²SCAN can give a metal moments that are too large, or that the real one lacks, and can choose the wrong order."], "caution": "Some of these results are doubtful; see the notes after them.", "structure": {"cell": {"a": 3.9, "c": 4.066}, "sites": [["Zr", "1a", 0, 0, 0], ["Co", "2e", 0, 0.5, 0.5], ["Ru", "1c", 0.5, 0.5, 0], ["B", "1d", 0.5, 0.5, 0.5]], "relaxed_in": "r²SCAN", "starting_structure": "a calculated one from the Alexandria database"}, "values": {"sites": {"Zr": {"Vzz_1e21_V_per_m2": 3.72, "asymmetry": 0.0, "isotope": "91Zr", "quadrupole_coupling_size_MHz": 15.8, "highest_NQR_line_MHz": 4.75}, "Co": {"Vzz_1e21_V_per_m2": -4.34, "asymmetry": 0.18, "isotope": "59Co", "quadrupole_coupling_size_MHz": 44.0, "highest_NQR_line_MHz": 9.41}, "Ru": {"Vzz_1e21_V_per_m2": -8.97, "asymmetry": 0.0, "isotope": "101Ru", "quadrupole_coupling_size_MHz": 99.8, "highest_NQR_line_MHz": 29.9}, "B": {"Vzz_1e21_V_per_m2": 0.02}}}, "ground_state": {"method": "r²SCAN", "program": "dft", "energy_above_hull_meV_per_atom": 116, "magnetic_order": "antiferromagnetic"}, "notes_on_the_results": {"notes": ["By Löwdin's projections, B's p orbital along the axis of Vzz holds 0.94 electrons, and the two across it 0.96 each on average. These counts move charge from anions to cations, so they compare only between sites with like neighbours, and to about 0.03 electron. In our tests an imbalance of under 0.2 electron followed the gradient poorly.", "At Zr, Co and Ru, a coarser mesh of k-points may change the gradient by up to a quarter, or by 0.04 × 10²¹ V/m² where it is small.", "At B the asymmetry comes out as 0.00, with Vzz along c (towards a neighbouring Ru), and 11B's coupling and highest NQR line as 0.016 and 0.008 MHz. Only Vzz is given as a value, and it shows only that the gradient is near zero, since in a metal so small a one may be mostly the k-mesh's noise."]}, "run_times": {"this_property": ["r²SCAN single point with electric field gradients, 2 runs (10 atoms, spin-polarised): 29 s (1,536 k-points) and 46 s (3,150 k-points) on 16 vCPUs (AMD EPYC).", "r²SCAN single point (10 atoms, 726 k-points, spin-polarised): 50 s on 4 vCPUs (AMD EPYC).", "Together these used 23 vCPU-minutes."]}}